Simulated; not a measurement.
{"formula": "Ni2TiSn", "space_group": "Fm-3m", "property": "orbital make-up of the electronic states", "method": {"name": "r²SCAN, with Löwdin's projections of the states", "program": "our DFT code", "known_error": "In our tests on 61 crystals, our DFT code and VASP agreed within 0.05 eV on a centre and 1 point on a share nine times in ten, but another choice of orbitals often changes a share by 10 to 60% of itself, and typically moves a centre by 0.1 eV, or by 0.3 for an early metal's d and 0.7 for a metal's p."}, "notes": ["Our DFT code projects the states on free atoms' orbitals, made orthogonal by Löwdin's method, and our own script averages over energy, so counts and shares are approximate.", "A shell's centre is the mean energy of the middle 80% of its filled states, over all its element's atoms, and its marks are the means around their 10% and 90% points. Its count includes its share of the bonds, so a formally empty shell has one too.", "Energies are from the Fermi level, and states are counted down to −12 eV, or −17 for Ti 3d, Sn 5s and Sn 5p. A shell may have gaps between its marks, so its centre is a mean and needn't be a level. Weight in a distant band can pull a mark far out, and the centre too.", "Densities of states are of both spins, and are converged to about 5%, except beside narrow peaks and in dips. Those at the Fermi level are averaged over about 0.1 eV, so beside a steep edge they take in its tail.", "The rest of the states lies in shells that aren't named, such as most elements' outer s, or in no orbital, as between the atoms. Most metals' empty p shells aren't projected on, so their neighbours' counts and shares take in part of that weight.", "These states are calculated without spin–orbit coupling, which would split Sn 5p."], "values": {"filled_shells": {"Ni 3d": {"electrons_per_atom": 8.9, "centre_eV": -2.14, "lower_mark_eV": -3.5, "upper_mark_eV": -0.8}, "Ti 3d": {"electrons_per_atom": 3.0, "centre_eV": -2.39, "lower_mark_eV": -5.1, "upper_mark_eV": -0.3}, "Sn 5s": {"electrons_per_atom": 1.4, "centre_eV": -8.98, "lower_mark_eV": -10.3, "upper_mark_eV": -5.2}, "Sn 5p": {"electrons_per_atom": 3.3, "centre_eV": -4.2, "lower_mark_eV": -6.2, "upper_mark_eV": -1.3}}, "states_at_the_fermi_level_per_eV_per_atom": 0.58, "mean_states_per_eV_per_atom_in_ranges_from_the_fermi_level": {"−1.5 to 0 eV": 0.72, "−0.3 to 0 eV": 0.84, "0 to 0.3 eV": 0.42, "0 to 1.5 eV": 0.9}, "shares_at_the_fermi_level_percent": {"Ni 3d": 46, "Ti 3d": 39, "Sn 5p": 8, "Sn 5s": 1, "the rest": 6}, "states_at_the_fermi_level_per_eV_per_atom_of_its_element": {"Ni 3d": 0.53, "Ti 3d": 0.91, "Sn 5s": 0.014, "Sn 5p": 0.2}}, "structure": {"cell": {"a": 6.067}, "sites": [["Ni", "8c", 0.25, 0.25, 0.25], ["Ti", "4a", 0, 0, 0], ["Sn", "4b", 0.5, 0.5, 0.5]], "relaxed_in": "r²SCAN", "starting_structure": "a measured one from the Crystallography Open Database"}, "ground_state": {"method": "r²SCAN", "program": "our DFT code", "energy_above_hull_meV_per_atom": 56, "magnetic_order": "none"}, "notes_on_the_results": {"notes": ["Within 1.5 eV of the Fermi level the density of states, per eV and atom and averaged over about 0.1 eV, is highest (1.98) at +1.15 eV. It stays above half of that from +0.93 to +1.48 eV. Within 1.5 eV of the Fermi level it is lowest (0.12) at −1.20 eV."]}, "run_times": {"this_property": ["Our DFT code, r²SCAN single point with density of states (4 atoms, 10×10×10 k-mesh, 19×19×19 k-mesh for the density of states): 11 s on 4 vCPUs (AMD EPYC)."]}}